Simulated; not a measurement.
{"formula": "Mg(NH3)(H5BN)2", "space_group": "P2_1/c", "property": "band gap", "method": {"name": "HSE06, without phonons or spin–orbit coupling, but for the values that name the coupling", "program": "dft"}, "notes": ["HSE06's band edges were sought on its k-mesh, at points where the ground state's bands lie at or near their edges, and where its own levels pointed to a narrower gap. So a place that symmetry doesn't fix is usually taken from those bands, and is only rough.", "Coordinates of k are in the reciprocal axes of the conventional cell."], "values": {"band_gap_eV": 6.59, "gap_type": "indirect", "valence_top_at": "near k = (0.04, 0, 0.4)", "conduction_bottom_at": "near k = (0.09, 0.38, −0.04)", "least_direct_gap_eV": 6.7, "least_direct_gap_at": "near k = (0, 0.22, 0)", "band_gap_with_spin_orbit_eV": 6.59}, "structure": {"cell": {"a": 7.816, "b": 8.923, "c": 8.526, "beta": 95.29}, "sites": [["N", "4e", 0.0322, 0.0038, 0.2164], ["N", "4e", 0.3311, 0.6081, 0.9724], ["N", "4e", 0.414, 0.1241, 0.165], ["H", "4e", -0.0023, 0.0802, 0.1305], ["H", "4e", 0.0118, 0.0584, 0.318], ["H", "4e", 0.0577, 0.6995, 0.9955], ["H", "4e", 0.0583, 0.0788, 0.7943], ["H", "4e", 0.2197, 0.7175, 0.1868], ["H", "4e", 0.2608, 0.1561, 0.6718], ["H", "4e", 0.2448, 0.6492, 0.498], ["H", "4e", 0.3158, 0.507, 0.0253], ["H", "4e", 0.2743, 0.224, 0.3702], ["H", "4e", 0.3985, 0.1451, 0.0472], ["H", "4e", 0.4548, 0.6384, 0.0056], ["H", "4e", 0.4758, 0.1624, 0.8163], ["H", "4e", 0.4578, 0.6056, 0.3112], ["Mg", "4e", 0.2917, 0.5712, 0.7283], ["B", "4e", 0.2083, 0.7228, 0.0401], ["B", "4e", 0.3531, 0.2375, 0.7582]], "relaxed_in": "r²SCAN+rVV10", "starting_structure": "a calculated one from the Materials Project"}, "ground_state": {"method": "r²SCAN+rVV10", "program": "dft", "energy_above_hull_meV_per_atom": 13, "band_gap_eV": 5.57, "magnetic_order": "none"}, "notes_on_the_results": {"notes": ["Spin–orbit coupling doesn't change the gap in r²SCAN on this structure, and so is taken not to change HSE06's."], "on_the_method": {"known_error": "In our tests on 19 crystals other than halides to which it gave over 6 eV, HSE06 missed the measured gap, mostly an edge of absorption, by 0.65 eV on average, and was usually too narrow."}}, "run_times": {"this_property": ["HSE06 single point with band energies (76 atoms, 12 k-points, bands at 9 k-points): 52 s on 16 vCPUs (AMD EPYC).", "r²SCAN single point, 2 runs (76 atoms): 10 s (3×3×3 k-mesh) and 13 s (72 k-points) on 16 vCPUs (AMD EPYC).", "r²SCAN single point with band energies, 3 runs (76 atoms, 3×3×3 k-mesh): from 16 s (bands at 50 k-points) to 22 s (bands at 48 k-points) on 16 vCPUs (AMD EPYC), summing to 60 s.", "r²SCAN+SOC single point with band energies (76 atoms, 3×3×3 k-mesh, with a search for the band edges over many further k-points): 25 s on 16 vCPUs (AMD EPYC).", "Together these used 43 vCPU-minutes.", "Of these, the runs added for a study of the band edges with spin–orbit coupling (methods run: r²SCAN, r²SCAN+SOC) used 29 vCPU-minutes.", "A calculation may also rest on runs that weren't added for it."]}}